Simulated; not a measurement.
{"formula": "AcPuPO2", "space_group": "Cmcm", "property": "refractive index and optical absorption", "method": {"name": "r²SCAN by independent particles, moved to HSE06's gap, without excitons, local fields, phonons or spin–orbit coupling", "program": "dft", "known_error": "In our test on PbTe, whose gap spin–orbit coupling nearly closes, this method falsely made it a solar cell of 28% efficiency."}, "notes": ["Spin–orbit coupling, which is left out, splits a partly filled f shell, and may change the gap and this spectrum markedly.", "The onsets share the error of HSE06's gap. We have no test on such magnets, and in our tests on four magnetic dioxides of actinides HSE06 missed the measured gap by 0.3 eV on average.", "The remaining notes are on the crystal's structure and ground state.", "A partly filled 5f shell has several states in r²SCAN, and a calculation can end in one that is up to 0.1 eV per atom above the lowest, with another gap and another ranking of the magnetic orders.", "r²SCAN puts the filled 5f levels of plutonium too high and the empty ones too low, so the real gap may be much wider than r²SCAN's, as it was by 1.5 to 2 eV in our tests of three dioxides.", "The ground state's two gaps alone don't show whether spin–orbit coupling has inverted the bands.", "With spin–orbit coupling a gap in r²SCAN is usually too narrow, unless the bands are inverted, so it needn't be nearer the real one than the gap without.", "r²SCAN can choose the wrong magnetic order, or give one to a crystal that really has none."], "caution": "Some of these results are doubtful; see the notes after them.", "values": {"refractive_index_at_long_wavelengths": 3.05, "electronic_permittivity": 9.45, "refractive_index_at_589_nm": 3.02, "refractive_index_at_589_nm_by_polarisation": {"along a": 2.89, "along b": 2.98, "along c": 3.19}, "birefringence_at_long_wavelengths": 0.849, "birefringence_at_589_nm": 0.306, "abbe_number": null, "onset_of_direct_absorption_at_1_per_μm_eV": 0.85, "onset_above_band_gap_eV": 0.0, "onset_of_direct_absorption_at_10_per_μm_eV": 1.73, "direct_absorption_at_589_nm_per_μm": 13, "efficiency_of_an_ideal_solar_cell_0.5_μm_thick_by_direct_absorption_percent": 27.2}, "structure": {"cell": {"a": 4.049, "b": 12.373, "c": 7.735}, "sites": [["Ac", "4c", 0, 0.2696, 0.25], ["Pu", "4a", 0, 0, 0], ["P", "4c", 0, 0.5403, 0.25], ["O", "8f", 0, 0.1657, 0.5566]], "relaxed_in": "r²SCAN", "starting_structure": "a calculated one from the Alexandria database"}, "ground_state": {"method": "r²SCAN", "program": "dft", "energy_above_hull_meV_per_atom": 23, "magnetic_order": "antiferromagnetic", "kind_of_order_is_decided_in_this_method": false}, "notes_on_the_results": {"notes": ["Spin–orbit coupling takes much of r²SCAN's gap, so this spectrum, which lacks it, may be far from the real one.", "Every transition is moved up by 0.42 eV, which makes the least direct gap 0.85 eV, as in HSE06. That is also its band gap.", "The transition across r²SCAN's least direct gap is allowed: its Kane energy 2|p|²/m is 1.02 eV, as a mean over polarisations (3.1 along a, 0.00 along b and 0.00 along c).", "Some polarisation reaches 1 per μm at 0.85 eV, and at 1.48 eV all of them do, a spread of 0.63 eV. By axis, it is first reached at 0.85 eV along a, 1.48 eV along b and 1.32 eV along c.", "Up to 8 eV, the mean ε₂, smoothed by 0.1 eV, has peaks of 5.0 at 1.0 eV, 5.6 at 3.4 eV and 7.3 at 5.9 eV.", "Light of 589 nm lies above the direct gap, so the index there is the real part of a complex one, which we haven't tested and which can change fast with the wavelength. The mean index doesn't rise from 656 nm to 486, where it is 2.97 and 2.88, so it has no Abbe number.", "The mean indices, the absorption, its onsets and the efficiency are from n and k averaged over the three principal polarisations, whose permittivities are the eigenvalues of the complex tensor. The electronic permittivity is the mean of those eigenvalues in the static limit, and so needn't be the mean index squared. At 589 nm the three polarisations have indices of 2.90, 2.96 and 3.19, and coefficients 4πk/λ of 13, 9.1 and 16 per μm. Where the polarisations differ much, a real film or powder can be far from their mean, depending on its grains' size and orientation.", "Sunlight (AM1.5G) offers 52.3 mA/cm² above the band gap of 0.85 eV, of which a film 500 nm thick on a mirror, with no reflection at its front, absorbs 52.2. With only the radiative loss of a perfect absorber with that gap, a film's efficiency would be 27.2%.", "In a magnet one shift for all transitions is crude, and those within an ion's own shell, which colour many such crystals, are missing. With Pu, spin–orbit coupling could lower the edge by anything from almost nothing to about 1.2 eV, and no value from this spectrum is corrected for that. If p, d or f levels of Pu form a band edge, spin–orbit coupling mixes them, which can shrink the spread between polarisations. r²SCAN misplaces the f levels of Pu, so the transitions from or to them are unreliable.", "The remaining notes are on the crystal's structure and ground state.", "The ground state's moments on plutonium are the spins alone, without the orbital moments that spin–orbit coupling brings. The real moments on plutonium, and their order, may be quite different, or they may vanish."]}, "run_times": {"this_property": ["HSE06 single point with band energies, 2 runs (20 atoms, 12 k-points, bands at 6 k-points, spin-polarised): 5.6 to 12 min each on 32 vCPUs.", "PBEsol+U single point, 2 runs (20 atoms, 6 k-points, spin-polarised): 30 to 35 s each on 4 vCPUs (Intel Xeon).", "PBEsol+U search for the lowest filling of the orbitals (20 atoms, 6 k-points, spin-polarised, light settings): 4.5 min on 4 vCPUs (Intel Xeon).", "r²SCAN single point with independent-particle optics, 2 runs (20 atoms, 120 k-points, spin-polarised): 2.2 min (1 k-point for the optics, 121 empty bands) and 67 min (172 empty bands, k·p interpolation between the k-points) on 16 vCPUs (Intel Xeon).", "Together these used 28 vCPU-hours."]}}